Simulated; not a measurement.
{"property": "core-level binding energies and their shifts (XPS)", "surface": "bare Pt(111)", "species": "SiMe3Cl (chlorotrimethylsilane), adsorbed whole. Its Cl is bonded to 1 Pt of the surface.", "structure_from": "r²SCAN+rVV10 in our DFT code relaxed it, after a search with a learned potential. It's the lowest structure found in which the adsorbate stays whole, but the search also met a lower product of a reaction. In that functional it lies at -0.80 eV from the clean slab and the free adsorbate.", "series": ["Core levels after adsorption of trimethylsilyl compounds, Me3SiX, on bare Pt(111), changing the group X", "Core levels after adsorption of the methylchlorosilanes on bare Pt(111), changing the number of Cl", "Core levels after adsorption of SiMe3Cl on the close-packed faces of bare metals, changing the metal"], "slab": "The slab was cut from the bulk crystal, with 4 atomic layers. The lowest 2 are held at the bulk's places. Here its cell has 64 Pt, Si, 3 C, 9 H and Cl in all, on 1.07 nm², which makes 0.94 of the added species per nm².", "definition": "A binding energy is the energy that takes one electron out of that atom's core shell, with the other electrons relaxed and the nuclei held, as in the main line of an X-ray photoelectron spectrum (XPS). It counts from the Fermi level. For a shift from a gas, the clean face's work function is added. A shift is this line less the other, so that a positive one is a higher binding energy. Its initial-state part is the change in the depth of the shell's Kohn–Sham level without a hole, and its final-state part is the rest, which is negative where the hole is better screened. Satellites, multiplets and vibrations are left out.", "method": "Plane-wave PAW DFT in VASP 6.6.1, in r²SCAN, RPBE and PBEsol, all on that one structure, with a cutoff of 450 eV, real-space projectors, Gaussian smearing of 0.15 eV, a Γ-centred 3×3 mesh, and the Coulomb kernel cut off across the vacuum. The PAW files are Pt, Si_GW, C, H and Cl_GW. Each energy is the difference of two self-consistent total energies, with and without the hole (ΔSCF). The hole is spherical and has no spin, and the rest of the core is frozen. The runs have no spin. The electron goes to the Fermi level. Our own classical correction, for a charge and its mirror image with the calculated dipole, takes out the repulsion of the hole's periodic images. Charges are Bader's, from critic2, and count the hole's own. They're only a rough guide to a shift, since a hole makes its atom's basin swell, and the border between two atoms of one element moves easily. So a species' gain of Bader electrons overstates what the hole draws from the slab, most of all where its atom is bonded to the surface. A bond here is a distance within about 0.4 Å of the sum of two covalent radii.", "scale": "The calculation gives only differences, so each functional is made to match one measured line of each element, which no shift depends on: Si 2p3/2 at 107.1 eV in SiH4 gas (our estimate from the 107.3 eV that Ozaki et al., 2016 give for Si 2p, which we take for the doublet's centre); Cl 2p3/2 at 207.39 eV in HCl gas (as given by Beach, 1985); C 1s at 290.84 eV in CH4 gas (as given by Wang and Chong, 2025); Pt 4f7/2 at 71.07 eV from the Fermi level in platinum (as given by NIST Technical Note 1289).", "known_errors": "Our lab check was on faces of metals, clean and with atoms or small molecules. r²SCAN missed 19 measured shifts of the substrate's own top atoms by 0.07 eV on average, or 20% of their mean size (RPBE by 0.06 eV and PBEsol by 0.06 eV), and by 0.1 at most, and had the right sign in 15 of the 15 of 0.2 eV or more. It missed 34 binding energies by 0.20 eV on average, or 0.05% (RPBE by 0.26 eV and PBEsol by 0.27 eV), and by 0.7 at most. In a change of those from one species or surface to another it missed by 0.29 eV, or 23% of the changes' mean size. That met our own marks. It had no case like this one, with such a species on this sort of substrate, so these values' errors may be larger. On the molecules by which we chose the PAW files, r²SCAN's shifts differed on average from those of all-electron PySCF, whose whole core relaxes, by 0.18 eV for Si (7%; 6 molecules; 0.11 eV in the final-state part alone), 0.09 eV for Cl (3%; 7 molecules; 0.03 eV in the final-state part alone), 0.05 eV for C (1%; 10 molecules; 0.03 eV in the final-state part alone) and 0.03 eV for Pt (2%; 3 molecules; 0.05 eV in the final-state part alone). In tests on Al, Cu or Ru, a line moved by 0.02 eV on average and 0.07 at most with the holes twice as far apart, at the same coverage (6 holes, in PBEsol); by 0.01 eV on average and 0.02 at most with a finer k-mesh (6 holes, in PBEsol); by 0.04 eV on average and 0.14 at most with a cutoff of 600 eV and exact projectors (6 holes, in r²SCAN). At the top of a tall species the holes' distance moved one by 0.11 eV. No thicker slab of a metal was tested. No shift of a surface species from a free molecule was checked against measurements, and such a one also has the error of the face's vacuum level. The lines are for this coverage, and include the field of the species in the other cells. In three PBEsol tests outside metals, a quarter of the coverage moved a line by 0.14 to 0.37 eV, or 14 to 27% of the species' change to the vacuum level. A line also depends on its structure: bonds 0.02 Å shorter moved one molecule's Hf 4f by 0.22 eV.", "substrate": {"about": "Its own lines are of a hole in a supercell of 64 atoms of the bulk crystal, at the slab's calculated lattice. The scales' crystals have lattices of their own, so even a pure metal's line can differ a little from the one that sets its scale.", "binding_energy_eV": {"Pt 4f7/2": {"r²SCAN": 71.06, "RPBE": 71.06, "PBEsol": 71.06}}, "clean_face's_work_function_eV": {"r²SCAN": 5.79, "RPBE": 5.53, "PBEsol": 5.84}, "work_function_with_the_species_in_r²SCAN_eV": 4.62}, "lines": [{"line": "Si 2p3/2", "atom": "Si1", "which_is": "Si in SiMe3Cl, bonded to 3 C and Cl", "atoms_like_it_with_itself": 1, "bond_lengths_ang": {"C": [1.85, 1.85, 1.86], "Cl": [2.14]}, "height_over_the_clean_face's_outermost_heavy_atom_ang": 3.8, "binding_energy_eV": {"r²SCAN": 100.69, "RPBE": 100.68, "PBEsol": 100.57}, "shifts": [{"from": "free SiMe3Cl's Si bonded to 3 C and Cl", "eV": {"r²SCAN": -0.44, "RPBE": -0.6, "PBEsol": -0.49}, "initial-state_part_in_r²SCAN_eV": 1.32, "final-state_part_in_r²SCAN_eV": -1.76}], "in_r²SCAN": {"bader_charge_without_and_with_the_hole_e": [2.79, 1.87], "species'_gain_of_bader_electrons_with_the_hole": 0.38, "correction_for_the_hole's_images_already_included_eV": -0.17}}, {"line": "Cl 2p3/2", "atom": "Cl2", "which_is": "Cl in SiMe3Cl, bonded to Si, and to Pt of the surface", "atoms_like_it_with_itself": 1, "bond_lengths_ang": {"Si": [2.14], "surface Pt": [2.6]}, "height_over_the_clean_face's_outermost_heavy_atom_ang": 2.6, "binding_energy_eV": {"r²SCAN": 198.89, "RPBE": 198.94, "PBEsol": 198.86}, "shifts": [{"from": "free SiMe3Cl's Cl bonded to Si", "eV": {"r²SCAN": -0.64, "RPBE": -0.79, "PBEsol": -0.63}, "initial-state_part_in_r²SCAN_eV": 1.96, "final-state_part_in_r²SCAN_eV": -2.6}], "in_r²SCAN": {"bader_charge_without_and_with_the_hole_e": [-0.68, -0.06], "species'_gain_of_bader_electrons_with_the_hole": 0.34, "correction_for_the_hole's_images_already_included_eV": -0.08}}, {"line": "C 1s", "atom": "C3", "which_is": "C in SiMe3Cl, bonded to 3 H and Si", "atoms_like_it_with_itself": 3, "bond_lengths_ang": {"H": [1.09, 1.09, 1.1], "Si": [1.85]}, "height_over_the_clean_face's_outermost_heavy_atom_ang": 3.5, "binding_energy_eV": {"r²SCAN": 283.53, "RPBE": 283.62, "PBEsol": 283.5}, "shifts": [{"from": "free SiMe3Cl's C bonded to 3 H and Si", "eV": {"r²SCAN": -0.83, "RPBE": -0.96, "PBEsol": -0.86}, "initial-state_part_in_r²SCAN_eV": 1.09, "final-state_part_in_r²SCAN_eV": -1.92}], "in_r²SCAN": {"bader_charge_without_and_with_the_hole_e": [-0.81, -1.47], "species'_gain_of_bader_electrons_with_the_hole": 0.29, "range_of_the_like_atoms'_initial-state_shifts_from_this_one_eV": [0.0, 0.16], "correction_for_the_hole's_images_already_included_eV": -0.16}}, {"line": "Pt 4f7/2", "atom": "Pt4", "which_is": "surface Pt bonded to 9 Pt, and to Cl of the species", "atoms_like_it_with_itself": 1, "bond_lengths_ang": {"Pt": "2.79 to 2.82", "species Cl": [2.6]}, "height_over_the_clean_face's_outermost_heavy_atom_ang": 0.1, "binding_energy_eV": {"r²SCAN": 70.86, "RPBE": 70.84, "PBEsol": 70.85}, "shifts": [{"from": "the substrate's own line", "eV": {"r²SCAN": -0.2, "RPBE": -0.22, "PBEsol": -0.21}, "initial-state_part_in_r²SCAN_eV": -0.25, "final-state_part_in_r²SCAN_eV": 0.05}], "in_r²SCAN": {"bader_charge_without_and_with_the_hole_e": [0.03, 0.07], "correction_for_the_hole's_images_already_included_eV": 0.0}}], "agreement_of_the_functionals": {"shifts_whose_sign_they_agree_on": 4, "shifts_whose_sign_they_disagree_on": 0, "their_mean_span": "0.12 eV, or 22% of the shifts' mean size"}, "clean_face's_top_atoms'_binding_energies_in_r²SCAN_eV": ["Pt bonded to 9 Pt, 0.0 Å deep: 70.72", "Pt bonded to 12 Pt, 2.3 Å deep: 71.01"], "structure": {"about": "In Å, with z along the outward normal. The atoms with lines are numbered, and the rest of the species and the slab's nearest atoms follow.", "cell_ang": [[11.102, 0.0, 0.0], [-5.551, 9.615, 0.0], [0.0, 0.0, 24.0]], "atoms": ["Si1 0.00 0.00 0.00", "Cl2 -1.52 -0.89 -1.20", "C3 0.03 1.81 -0.39", "Pt4 -1.27 -0.74 -3.78", "H 0.72 2.33 0.28", "H 0.37 1.98 -1.42", "H -0.96 2.26 -0.29", "C 1.59 -0.87 -0.39", "H 2.38 -0.51 0.27", "H 1.50 -1.95 -0.28", "H 1.91 -0.66 -1.42", "C -0.60 -0.35 1.73", "H -0.68 -1.42 1.91", "H 0.11 0.07 2.45", "H -1.57 0.11 1.91", "Pt 1.53 -0.75 -3.85", "Pt 0.13 1.68 -3.85", "Pt -4.06 -0.74 -3.86", "Pt -2.67 -3.16 -3.86", "Pt -2.66 1.68 -3.85", "Pt 0.13 -3.16 -3.85", "Pt 0.11 0.05 -6.11", "Pt -2.65 0.05 -6.11", "Pt -1.27 -2.34 -6.11", "Pt -4.04 -5.55 -3.84", "Pt -6.82 -0.74 -3.84", "Pt 2.90 1.66 -3.84", "Pt -1.27 4.07 -3.84"]}, "run_times": ["the ground state of a slab in VASP, in PBEsol and then RPBE and then r²SCAN (78 atoms): 2,217 s on 16 vCPUs (AMD EPYC).", "a core hole of a slab in VASP, in PBEsol and then RPBE and then r²SCAN, 4 runs (78 atoms): 1,778 to 2,898 s each on 16 vCPUs (AMD EPYC, Intel Xeon)."]}